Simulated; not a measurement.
{"formula": "Fr2ThO3", "space_group": "C2/m", "property": "spin–orbit splittings at the band edges", "method": {"name": "r²SCAN with spin–orbit coupling", "program": "dft", "known_error": "In our tests on 11 semiconductors with no atom heavier than tellurium, r²SCAN's split-off energies were typically 5% under the measured ones (in Carrier and Wei, arXiv:cond-mat/0403409), while its gaps are usually too narrow, and its spin splittings have had only one test against measurement (Sakano et al., arXiv:1205.3005)."}, "notes": ["The bands, and so the gap, were made self-consistent with spin–orbit coupling, with no atom moved.", "The crystal has an inversion, which with time reversal keeps every level twofold, so no band's spins are split.", "Coordinates of k are in the reciprocal axes of the conventional cell.", "The remaining notes are on the crystal's structure and ground state.", "Nearly all the compounds of Fr from which the hull is built are copies of like elements' compounds, so a missing competing phase is likelier than usual.", "The gap in r²SCAN is typically 20 to 30% too narrow, by our tests.", "With spin–orbit coupling a gap in r²SCAN is usually too narrow, so it needn't be nearer the real one than the gap without."], "values": {"r²SCAN_gap_without_the_coupling_eV": 3.05, "r²SCAN_gap_with_the_coupling_eV": 2.93, "valence_top_at": "near k = (0.29, 0, 0.25)", "conduction_bottom_at": "Γ", "valence_spin_splitting_meV": 0, "valence_spin_splitting_coefficient_α_eV_Å": 0, "conduction_spin_splitting_meV": 0, "conduction_spin_splitting_coefficient_α_eV_Å": 0}, "structure": {"cell": {"a": 6.71, "b": 11.577, "c": 7.575, "beta": 107.31}, "sites": [["Fr", "2a", 0, 0, 0], ["Fr", "2d", 0, 0.5, 0.5], ["Fr", "4g", 0, 0.3392, 0], ["Th", "4h", 0, 0.1666, 0.5], ["O", "4i", 0.1415, 0, 0.6726], ["O", "8j", 0.229, 0.2094, 0.3229]], "relaxed_in": "r²SCAN", "starting_structure": "a guess, made by putting other elements into another crystal's structure, with its cell estimated from like compounds, by learned potentials and a fit to DFT's volumes"}, "ground_state": {"method": "r²SCAN", "program": "dft", "energy_above_hull_meV_per_atom": 34, "magnetic_order": "none"}, "notes_on_the_results": {"notes": ["Without the coupling, neither edge is a threefold level that lies clear of the other bands, so no split-off energy is given."]}, "run_times": {"this_property": ["r²SCAN+SOC single point with band energies (12 atoms, 32 k-points, with a search for the band edges over many further k-points): 10 min on 16 vCPUs (Intel Xeon)."]}}